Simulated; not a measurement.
{"formula": "MgNi4Zn8", "space_group": "I4/mmm", "property": "optical response and colour of a metal", "method": {"name": "r²SCAN", "program": "dft", "known_error": "In our tests on 21 metals, its reflectance near 633 nm missed the measured one by 4 percentage points in the median, but by 19 to 28 in copper, TiN and AuAl₂, and in an earlier test by 38 in VN."}, "notes": ["The spectrum is that of independent particles, without local fields or spin–orbit coupling. The free electrons' damping isn't calculated, but taken as 0.1 eV. The transitions between bands are smeared by 0.1 eV, and their lifetimes, which would smooth peaks and dips, are left out.", "A reflectance is a flat surface's at normal incidence, and the colour is that of its mirror reflection in daylight. They and ε are means over polarisations. The film is free-standing and has that mean ε, and the sunlight is AM1.5G. The sphere is far smaller than the wavelength, and a value for a range is a mean over photon energy. The dip is the lowest clear local minimum from 390 to 750 nm, and its place is only rough.", "The lowest plasmon is taken as the first energy at which ε₁ rises through zero with an ε₂ under 2, or under 5 if that zero is sharp. The strongest peak of energy loss can lie far higher. Over 8 eV ε₁ often grazes zero, so the plasmon can be many eV wide, and another zero could have counted. Its energy hasn't been tested against measurement."], "structure": {"cell": {"a": 8.324, "c": 5.019}, "sites": [["Mg", "2a", 0, 0, 0], ["Ni", "8f", 0.25, 0.25, 0.25], ["Zn", "8i", 0.3311, 0, 0], ["Zn", "8j", 0.2763, 0.5, 0]], "relaxed_in": "r²SCAN", "starting_structure": "a calculated one from the Alexandria database"}, "values": {"unscreened_plasma_energy_of_free_electrons_eV": 6.43, "least_unscreened_plasma_energy_over_polarisations_eV": 4.85, "polarisation_of_plasmon_and_onset": "across c", "lowest_plasmon_eV": 12.88, "interband_onset_eV": null, "reflectance_percent": {"450 nm": 50, "550 nm": 52, "633 nm": 54, "650 nm": 55}, "permittivity_at_633_nm": {"ε1": -1.9, "ε2": 14}, "dip_in_reflectance": {"wavelength_nm": 460, "reflectance_percent": 49}, "interband_ε2": {"0.5 eV": 34, "0.75 eV": 14, "1 eV": 9.7, "1.25 eV": 13, "1.5 eV": 13, "2 eV": 14, "3 eV": 19, "5 eV": 5.3}, "plasmonic_quality_−ε1/ε2_at_633_nm": 0.13, "colour_CIELAB": {"L*": 77, "a*": 0, "b*": 2, "C*": 2}, "sunlight_absorbed_by_an_opaque_piece_percent": 35, "daylight_through_a_10_nm_film_percent": 29, "width_of_hyperbolic_range_eV": 0.0, "absorption_of_a_small_sphere_in_water_um2_per_um3": {"400 to 700 nm": 16, "700 to 1350 nm": 5.2}, "mean_interband_ε2_from_800_to_2500_nm": 14}, "ground_state": {"method": "r²SCAN", "program": "dft", "energy_above_hull_meV_per_atom": 16, "magnetic_order": "none"}, "notes_on_the_results": {"notes": ["The free electrons' plasma energy is 6.43 eV (7.1 across c and 4.9 along c). The plasmon is given for light polarised across c, where the crystal conducts best. With the transitions between bands, the lowest plasmon lies at 12.88 eV, where that polarisation's ε₁ rises through zero and ε₂, with the free electrons' part, is 1.0.", "Up to 8 eV, the mean ε₂ of the transitions between bands has a local peak of 19 at 3.0 eV. For light polarised across c, the ε₂ of the transitions between bands is already over 1 at 0.3 eV, the lowest energy that is looked at, so no onset is given. A clear window, in which it stays under 1 just above the plasmon, is looked for only where the plasmon lies under 5 eV.", "At 633 nm, by axis, ε is −5.6 + 12i across c and 5.6 + 17i along c. Depending on the polarisation, it reflects 57% across c and 47% along c, a contrast of 10 points.", "The absorption of a small sphere of it in water has no strong, clear peak between 0.5 and 5 eV, but rises to 99 μm² per μm³ by 5 eV. The sphere's plasmon needs ε₁ near −3.5 and a small ε₂.", "From 1.03 eV to 2.99 eV, ε₁ is negative for one polarisation and positive for another. But to count as hyperbolic it has to be larger in size than ε₂ in both, and no such range is 0.05 eV wide. Within that stretch it comes nearest at 2.04 eV, where ε is −4.7 + 13i across c and 6.6 + 18i along c."]}, "run_times": {"this_property": ["r²SCAN single point with independent-particle optics (13 atoms, 360 k-points, 166 bands, k·p interpolation between the k-points): 2.6 min on 4 vCPUs (AMD EPYC)."]}}